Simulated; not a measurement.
{"fragment": "Ti(CH3)Cl3", "formula": "TiCH3Cl3", "face": "C54-TiSi₂(111)", "about": "Part of a network of reactions for the thermal atomic layer deposition of TiSi2 on itself. The slab was cut from the crystal at rev-vdW-DF2's lattice (a = 4.805, b = 8.267, c = 8.541 Å), and is 6.9 Å thick, with its lowest 42% of atoms held and Si outermost. In rev-vdW-DF2 it had the lowest surface energy of 26 endings of 9 low-index faces that aren't polar, each in its smallest cell, at chemical potentials midway between those of the film's equilibria with its two neighbouring solids. In rev-vdW-DF2's tests of this slab with Cl, CO and an adatom, a finer k-mesh than the energies' moved an energy of adsorption by up to 0.01 eV (1.1%), a wider cell (where the site was the same) by 0.006 eV (0.5%), and more held layers by 0.04 eV (3.5%), where the percentages are of those energies' mean size. The film is taken to be this form of the crystal, though it may grow in another, or be amorphous.", "method": "Plane-wave PAW DFT. rev-vdW-DF2 made the structures and vibrations, from starts that learned potentials proposed, and r²SCAN+rVV10, optB88-vdW and RPBE are single points on those structures. optB88-vdW is close kin to rev-vdW-DF2, so their agreement shows little, and RPBE has no dispersion, so it binds large fragments too weakly. A star marks what is adsorbed. Each fragment is alone in its cell on a clean face, where a film that grows is crowded and rough. Energies are electronic, with no zero-point energy unless they say so. The slab is Ti24Si48, with its lowest 30 atoms held, in a cell of 1.36 nm² by 22.5 Å, with a dipole correction. Its k-mesh is 2×2 shifted for structures and 3×3 for energies, which are extrapolated from a Gaussian smearing of 0.2 eV. Each energy had a search for lower electronic states. rev-vdW-DF2's also tested for a magnet, and the other methods have spin only where it found one. Free molecules and solids were relaxed in rev-vdW-DF2 too, in cells and meshes of their own, and each method has one cutoff for them and the slab. Atoms count as bonded within 1.22 times the sum of their covalent radii plus 0.1 Å, and hollows of different stacking aren't told apart. Wavenumbers are with the slab held still, so by the reduced mass the stretch of a bond to one of its atoms is too low, by up to about half where that atom is much the lighter.", "search": "The learned potential PET-MAD relaxed 112 starts, which were made by bringing the free molecule down onto the face, and as that could put its centre on the slab, 72 more that were docked. It then tried 96 changes to the lowest. Another learned potential relaxed 144 more starts. DFT relaxed 5 of the proposed structures.", "known_errors": ["Against 9 binding energies of H, O and small molecules on Ru, Rh and Ir, derived from measurements, the mean absolute error was 0.33 eV (29% of the mean size) in rev-vdW-DF2, 0.49 (43%) in r²SCAN+rVV10, 0.33 (29%) in optB88-vdW and 0.29 (25%) in RPBE. In rev-vdW-DF2, all of them were too strong. RPBE's error is mostly that of NH₃ and two alkanes, which it binds too weakly or not at all. In rev-vdW-DF2, 7 differences between them of over 0.2 eV (0.61 on average) were 25% off, and 100% had the right sign. So rev-vdW-DF2 missed our pass mark (0.2 eV and 25%, with differences under 50% off and 85% right in sign). Trends between faces are barely tested. No measured case had a halogen, a precursor or a large ligand, or was on Mo or a compound.", "In all 26 whole reactions that were checked against tabulated enthalpies (of metal halides, carbonyls and RuO₄), all four methods put the way from the gaseous precursor to the film too far uphill, by a mean 1.6 to 1.9 eV a molecule (47% to 57% of the mean size). Their spread doesn't show this error, and how it's shared among the steps is unknown.", "A random 75 early fragments were searched again, about three times as hard and from another seed. In rev-vdW-DF2 that found a state over 0.1 eV lower (3% of a mean formation energy) in 6 of them, by at most 0.8 eV. The larger ones among them had had about 50 to 65 starts on PET-MAD, where later ones have 112."], "adsorption_energy_eV": {"reaction": "Ti(CH3)Cl3(g) → Ti(CH3)Cl3*", "rev-vdW-DF2": -1.11, "r²SCAN+rVV10": -1.08, "optB88-vdW": -1.14, "RPBE": 0.09, "range": "1.23 eV, 144% of their mean size (0.06 eV without RPBE)", "signs": "differ, but only by RPBE's"}, "formation_energy_eV": {"reaction": "Ti(solid) + CH4(g) + 3 HCl(g) → Ti(CH3)Cl3* + 2 H2(g)", "rev-vdW-DF2": -4.04, "r²SCAN+rVV10": -4.24, "optB88-vdW": -4.31, "RPBE": -2.73, "range": "1.58 eV, 41% of their mean size (0.27 eV without RPBE)", "signs": "agree"}, "desorption": {"about": "Whole, by detailed balance with an ideal gas, assuming that every collision sticks with no barrier, on 15 sites a nm². It may react sooner. The adsorbate's atoms vibrate harmonically on a rigid slab, with imaginary modes and those under 50 cm⁻¹ raised to that, which understates the entropy of what is loosely bound.", "°C": [200, 300, 400], "rev-vdW-DF2_zero_point_change_on_adsorbing_eV": 0.06, "free_energy_of_adsorption_at_10_Pa_eV": {"rev-vdW-DF2": [0.31, 0.58, 0.86], "r²SCAN+rVV10": [0.33, 0.61, 0.88], "optB88-vdW": [0.27, 0.55, 0.82]}, "log10_rate_constant_per_s": {"rev-vdW-DF2": [7.0, 8.9, 10.1], "r²SCAN+rVV10": [7.3, 9.1, 10.3], "optB88-vdW": [6.7, 8.6, 9.9], "range": [0.6, 0.5, 0.4]}, "unbound_at_this_structure_or_too_weakly_bound_for_a_rate_in": ["RPBE"]}, "in_rev-vdW-DF2": {"bonded": "Ti to 3 Si and 1 Ti; C to 1 Si; Cl to 1 Si", "bonds_to_the_slab_Å": {"Ti1–Si(s)": [2.71, 3.05, 3.15], "Ti1–Ti(s)": [2.75], "C2–Si(s)": [1.96], "Cl6–Si(s)": [2.33]}, "own_bonds_Å": {"Ti1–C2": 2.61, "C2–H3": 1.1, "C2–H4": 1.11, "C2–H5": 1.1, "Ti1–Cl6": 2.41, "Ti1–Cl7": 2.26, "Ti1–Cl8": 2.28}, "bader_charge_e": -0.9, "bader_charges_e": {"Ti1": 1.51, "C2": -0.7, "H3": 0.04, "H4": -0.0, "H5": 0.05, "Cl6": -0.64, "Cl7": -0.58, "Cl8": -0.58}, "work_function_eV": {"clean": 4.68, "with_it": 4.94}, "d_band_centre_of_the_bonded_atoms_when_clean_eV": 1.13, "largest_move_of_a_slab_atom_Å": 0.34, "wavenumbers_cm-1": "34 54 67 74 86 132 134 154 159 197 224 279 324 338 410 451 691 705 1248 1335 1396 2862 2962 3028", "poses_and_their_eV_above_it_on_the_structures_mesh": [["Ti to 3 Si and 1 Ti; C to 1 Si; Cl to 1 Si", 0.0], ["Ti to 2 Si and 1 Ti; C to 1 Si; Cl to 1 Si", 0.02], ["Ti to 2 Si and 1 Ti; C to 1 Si; Cl to 1 Ti (×2)", 0.09], ["Ti to 3 Si and 2 Ti; C to 1 Si; Cl to 1 Ti; Cl to 1 Si", 0.24]], "structure_Å": "Ti1 0.00 0.00 1.77; C2 -1.58 -2.05 2.14; H3 -1.16 -3.06 2.18; H4 -1.09 -1.49 2.97; H5 -2.64 -2.05 2.41; Cl6 1.50 1.80 2.35; Cl7 -1.76 1.13 2.63; Cl8 1.52 -1.52 2.54; Ti(s) -0.15 0.24 -0.97; Si(s) 1.76 -1.26 -0.52; Si(s) -1.63 -1.54 0.25; Si(s) 1.16 2.27 0.09"}, "doubts": ["Some of these results are doubtful; see the notes after them."], "notes_on_the_results": {"doubts": ["In DFT 1 of its 5 starts didn't stay whole, and the lowest of those became TiCl3* + CH3*, so this minimum may be a high and short-lived one, whose energy is no guide to how strongly the face binds it."]}, "run_times": ["a search for a fragment's poses with the learned potential PET-MAD (80 atoms): 758 s on 16 vCPUs (AMD EPYC).", "relaxations with a learned potential, and not DFT (80 atoms): 11 s on one shared H100.", "rev-vdW-DF2 relaxation of a slab, 6 runs (72 to 80 atoms): 25 to 374 s each on 16 vCPUs (AMD EPYC).", "rev-vdW-DF2 single point on a slab, with a search for lower electronic states, 4 runs (72 to 80 atoms): 15 to 275 s each on 16 vCPUs (AMD EPYC).", "r²SCAN+rVV10 single point on a slab, with a search for lower electronic states, 2 runs (72 to 80 atoms): 68 to 149 s each on 16 vCPUs (AMD EPYC).", "optB88-vdW single point on a slab, with a search for lower electronic states, 2 runs (72 to 80 atoms): 23 to 67 s each on 16 vCPUs (AMD EPYC).", "RPBE single point on a slab, with a search for lower electronic states, 2 runs (72 to 80 atoms): 31 to 45 s each on 16 vCPUs (AMD EPYC).", "rev-vdW-DF2 force constants of an adsorbate by finite differences in the DFT code, 2 runs (80 atoms): 252 to 292 s each on 16 vCPUs (AMD EPYC)."]}